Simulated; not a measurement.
{"material": "amorphous Sb₂₀Se₆₀Te₂₀", "nominal_atomic_percent": {"Sb": 20.0, "Se": 60.0, "Te": 20.0}, "how_its_cells_were_made": "A learned potential (a NEP) cooled 6 melts of about 100 atoms (starting temperature 1200 K) at 0.7 K/ps, under 0.3 GPa, and another, PET-MAD, annealed them. VASP, in r²SCAN+rVV10 without spin, then relaxed each glass's atoms and volume at 0 K. The melts were cooled under a load, which was chosen to bring six trial glasses near their measured densities. So fast a quench leaves more disorder than a real glass has, and the composition may really crystallise or unmix.", "cell": "Number 2 of 6. One cell's values scatter about the glass's.", "atoms_in_the_cell": {"Sb": 20, "Se": 60, "Te": 20}, "structure": {"method": "A learned potential's quench, last relaxed in r²SCAN+rVV10 by our DFT code.", "cubic_cell_side_angstrom": 14.593, "positions_angstrom": {"Sb": [[0.83, 7.18, 12.17], [11.84, 12.87, 9.66], [10.08, 7.02, 0.31], [2.8, 9.73, 13.94], [3.08, 9.0, 3.47], [12.16, 8.96, 7.63], [2.03, 13.32, 0.09], [8.86, 13.05, 14.42], [2.96, 13.72, 6.98], [5.7, 0.9, 4.01], [12.53, 0.54, 0.28], [0.94, 6.71, 7.21], [13.79, 11.86, 12.87], [6.17, 0.93, 8.54], [0.65, 0.6, 9.87], [2.99, 3.5, 8.96], [8.68, 10.92, 8.75], [5.52, 12.03, 2.22], [11.18, 9.11, 11.42], [9.97, 10.17, 2.22]], "Se": [[13.36, 9.91, 9.7], [0.68, 13.11, 4.53], [5.06, 11.36, 9.79], [9.33, 4.83, 8.53], [9.94, 0.86, 0.09], [3.93, 14.36, 9.36], [11.33, 6.35, 11.17], [10.42, 1.76, 11.09], [13.31, 2.1, 8.79], [1.03, 12.29, 8.23], [8.33, 1.25, 4.33], [10.84, 11.37, 0.01], [3.6, 7.71, 1.12], [7.09, 13.33, 7.55], [4.86, 0.42, 0.79], [2.1, 5.89, 9.42], [8.85, 8.71, 12.96], [10.91, 11.91, 7.43], [6.6, 9.68, 10.26], [14.47, 10.06, 6.01], [9.82, 7.87, 4.63], [2.82, 5.17, 4.3], [12.32, 5.12, 3.69], [2.82, 11.33, 2.53], [0.78, 0.03, 2.7], [3.9, 10.38, 6.44], [7.26, 14.24, 11.24], [1.64, 5.13, 13.65], [11.71, 11.03, 3.96], [0.33, 8.89, 14.1], [1.19, 1.15, 14.32], [5.5, 12.99, 4.63], [5.52, 4.99, 7.39], [1.69, 2.61, 11.06], [4.73, 2.24, 12.22], [14.19, 8.08, 4.77], [12.29, 3.27, 10.45], [11.15, 2.66, 6.56], [1.7, 12.32, 12.19], [9.83, 8.51, 9.16], [8.57, 6.39, 3.37], [13.04, 6.43, 7.83], [3.24, 8.17, 11.9], [8.33, 12.76, 2.31], [10.01, 11.74, 11.14], [5.03, 3.99, 10.62], [7.51, 10.17, 6.42], [6.1, 9.69, 3.28], [5.41, 3.98, 2.5], [0.55, 8.44, 2.68], [5.99, 10.94, 13.54], [14.31, 12.21, 0.76], [10.19, 0.4, 9.21], [6.95, 1.51, 12.69], [4.79, 1.66, 6.35], [0.95, 4.59, 5.7], [13.0, 14.38, 12.38], [11.84, 8.33, 1.66], [1.2, 1.05, 7.3], [12.21, 6.64, 13.34]], "Te": [[7.16, 3.99, 0.71], [14.51, 4.73, 0.87], [10.25, 4.62, 2.3], [5.17, 12.71, 12.07], [8.32, 3.44, 10.32], [5.73, 7.37, 8.71], [13.27, 14.18, 5.77], [6.16, 8.14, 1.15], [5.99, 5.86, 13.54], [3.37, 2.37, 1.03], [2.2, 2.0, 3.62], [12.54, 2.65, 4.45], [8.42, 6.29, 12.07], [1.96, 9.92, 7.83], [12.39, 3.33, 14.33], [9.19, 13.87, 5.86], [4.31, 6.62, 5.84], [8.64, 3.31, 6.36], [11.42, 13.57, 3.76], [7.78, 7.71, 6.61]]}}, "density": {"method": "The volume that VASP's r²SCAN+rVV10 gave after the learned potential's quench.", "known_error": "It was about 4% under the measured density in 32 chalcogenide glasses and films.", "g_per_cm3": 5.2}, "thermal_conductivity": {"method": "Calculated by the harmonic theory of Allen and Feldman, in r²SCAN+rVV10 without spin, by our plane-wave PAW DFT code. That relaxed the cell's atoms again at its volume, to 0.003 eV/Å, and found its force constants by perturbation theory, at 300 eV and Γ. They were interpolated to 4×4×4 wavevectors. The long-ranged forces of the Born charges are left out in this cell, where the filled and empty levels at that k-point, which may be a defect's, lie within 0.5 eV, and the levels there are smeared by 0.05 eV. A mode's diffusivity sums its couplings to the others by the heat flux, and we gave that sum's delta function a Gaussian's standard deviation of 0.31 meV, which is four spacings of the lower half of the modes. The modes have Bose–Einstein statistics, and the structure is frozen at every temperature. Anharmonicity, the long free paths of sound waves, any electrons' heat and a film's interfaces are left out.", "known_error": "It usually reads low, and it failed its check on changes. For about 35 chalcogenide glasses and films at room temperature, it gave a median of about 0.75 of the measured value, and 0.6 to 1.15 for eight in ten. Most bulk selenides read about 0.7, as did Ge₂Sb₂Te₅, the best-measured film, while one laboratory's films and two Te-rich glasses mostly read high. It followed the changes among bulk Ge–Ga–Se glasses, but among like tellurides it did worse than assuming none. Other temperatures are unchecked, and many such glasses soften or crystallise below 600 K.", "at_300_k_w_per_m_k": 0.151, "along_x_y_and_z_at_300_k_w_per_m_k": [0.15, 0.159, 0.144], "by_temperature_w_per_m_k": {"100 K": 0.141, "150 K": 0.147, "200 K": 0.149, "250 K": 0.151, "300 K": 0.151, "400 K": 0.152, "500 K": 0.152, "600 K": 0.152}}, "run_times": ["r²SCAN+rVV10 relaxation, perturbation theory and Allen–Feldman sums in our DFT code (100 atoms): 962 s on 16 vCPUs (AMD EPYC)."]}